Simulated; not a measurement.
{"formula": "Sc2Ti4Ge3N3", "space_group": "C2/c", "property": "plasma frequency and Fermi velocity", "method": {"name": "r²SCAN", "program": "The DFT code and BoltzTraP2 26.3.1", "known_error": "In our tests on 28 metals, its plasma frequencies missed the measured ones by 13% in the median and were mostly too high, most of all in the magnets Fe and FeSn, at 1.7 and 2.6 times the measured."}, "notes": ["BoltzTraP2 interpolated the bands from 1357 irreducible k-points. The sums over the Fermi surface are at 300 K, without spin–orbit coupling. The plasma frequency is Drude's, unscreened. All electrons are taken to have one mean free path λ, which isn't calculated. Correlations that make electrons heavier are left out."], "values": {"plasma_frequency_eV": 3.31, "rms_fermi_velocity_1e5_m_per_s": 3.46, "resistivity_times_mean_free_path_1e-16_ohm_m2": 17.6, "lowest_plasma_frequency_eV": 2.12, "highest_plasma_frequency_eV": 3.82, "resistivity_times_mean_free_path_along_best_axis_1e-16_ohm_m2": 14.3, "resistivity_times_mean_free_path_along_worst_axis_1e-16_ohm_m2": 29.8}, "structure": {"cell": {"a": 9.32, "b": 5.384, "c": 13.328, "beta": 103.67}, "sites": [["Sc", "8f", 0.0474, 0.0808, 0.9006], ["Ti", "8f", 0.1119, 0.4135, 0.084], ["Ti", "8f", 0.2232, 0.4186, 0.416], ["Ge", "4e", 0, 0.5325, 0.25], ["Ge", "8f", 0.1917, 0.107, 0.2508], ["N", "4c", 0.25, 0.25, 0], ["N", "8f", 0.0845, 0.2531, 0.5]], "relaxed_in": "r²SCAN", "starting_structure": "a calculated one from the Open Quantum Materials Database"}, "ground_state": {"method": "r²SCAN", "program": "dft", "energy_above_hull_meV_per_atom": 54, "magnetic_order": "none"}, "notes_on_the_results": {"notes": ["The plasma frequency is 3.82 eV at 4° from a, 3.72 along b and 2.12 at 4° from the normal to the ab plane, with a root mean square of 3.31. On their own k-mesh, these sums have 0.48 states per eV and atom at the Fermi level.", "The resistivity times λ is 14.3 × 10⁻¹⁶ Ω m² at 7° from a, 15.0 along b and 29.8 at 7° from the normal to the ab plane, with a harmonic mean of 17.6."]}, "run_times": {"this_property": ["r²SCAN single point with band energies, 8 runs (24 atoms, 144 k-points): from 18 s (bands at 70 k-points) to 2.4 min (bands at 468 k-points) on 16 vCPUs, summing to 8.8 min.", "BoltzTraP2, band interpolation and Boltzmann transport, 4 runs (24 atoms): from 4 s (10 bands, 70 irreducible k-points) to 10 s (11 bands, 1,357 irreducible k-points) on 4 vCPUs (AMD EPYC), summing to 22 s.", "Together these used 2.4 vCPU-hours."]}}